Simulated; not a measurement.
{"title": "A matched pair for the selective deposition of P-doped Si: PCl₃, with no inhibitor, on bare Ge and on SiO₂", "precursor": "PCl₃ [phosphorus trichloride]", "series": ["Selective deposition: PCl₃ [phosphorus trichloride], with no inhibitor, on two surfaces. The first is each member in turn, and the second is amorphous SiO₂ with 4.1 OH per nm²", "Selective deposition: each precursor, with no inhibitor, on two surfaces. The first is bare Ge(100), with buckled dimers (p(2×2)), and the second is amorphous SiO₂ with 4.1 OH per nm²"], "method": "Plane-wave PAW DFT, on periodic slabs. Learned potentials quenched any glass and proposed the poses and paths, and r²SCAN+rVV10 refined the lowest, so it gives the structures, bond lengths and charges. The other functionals' energies are single points on those structures, with hybrids only where the slab has a gap. A lower pose or path may exist, and only a few sorts of first reaction were searched.", "known_errors": "Such calculations failed our test of whether they predict a measured selectivity. A kinetic rule, which we fixed beforehand, turned their energies into a call of growth on one surface, on the other, or with no selectivity. It was right for 22 of 50 published cases (44%), where always saying “no selectivity” is right for 25. Of the 25 selective cases it got 6 and had 3 backwards, and it called 9 of the other 25 selective. Where all the functionals agreed it was right for 19 of 38. On 24 further cases it got 11, as does that same guess. This tests the slabs, the energies and that rule together, and says nothing of any one energy's accuracy. The simpler comparisons of rates that are given here weren't tested themselves, and neither they nor the methods' agreement should be read as a forecast of whether or where a film grows. Each surface is one small, ideal patch, which is taken to stay as it is. A rate is that of the most reactive site that was found, however scarce, so a face with few such sites can seem as reactive as one with many. Steps, grain boundaries, dirt, later reactions, the precursor's decomposition in the gas and the growth of nuclei are left out, so a ratio of first steps' rates isn't a film's selectivity. This method's transition states missed our check against measurements: r²SCAN+rVV10 put 18 of 19, mostly of small molecules on silicon and metals, lower against the gas than experiments do, and was off by 0.38 eV on average (76% of their mean size, or 3.7 decades in a rate at 250 °C), and rev-vdW-DF2 by 0.30 eV (59%). A second check judged r²SCAN+rVV10's mean errors by pass marks that we fixed beforehand. Its measurements are mostly of small molecules, and its desorptions mostly of weakly bound ones, near 200 K. The 55 free-energy barriers to desorption from metals were 22% off, mostly too high, which passes, but is no better than guessing one value for all (rev-vdW-DF2 was 30% off, mostly too low, and misses). Without Au and Ag r²SCAN+rVV10's error is 32%, which would miss. The 31 on bare oxides and graphite were 18% off, which passes (rev-vdW-DF2 was 29% off, and misses). The 20 prefactors of desorption were 1.5 decades off, mostly too high, which only just passes, but is no better than guessing one value for all. The 16 free-energy barriers to a first reaction on metals were 26% off, mostly too low, which misses (rev-vdW-DF2 was 26% off, mostly too low, and misses). The 14 free-energy barriers to a layer's decomposition on metals were 51% off, mostly too high, which misses, and is no better than guessing one value for all (rev-vdW-DF2 was 50% off, and misses). The worst was four times too high, in a perfect layer that left its fragments no free site, and 3 more layers gave no value. The 10 chances that a precursor reacts at a collision were 4.2 decades off, too high in 8, which misses, and is no better than guessing one value for all (rev-vdW-DF2 was 4.0 decades off, too high in 8, and misses). About half of those references are our estimates from the dose that saturates a face, whereas the calculation is for its best site. The 12 chances that H₂ or CH₄ reacts at a collision with a metal were 1.6 decades off, too high in 12, which passes (rev-vdW-DF2 was 1.0 decades off, too high in 10, and passes). The 43 full layers' densities were 27% off, which misses. On metals the outcome was right for 42 of 43 molecules that react on heating, and 18 of 27 that leave whole, which misses. Another 5 of its slowest cases hadn't ended. No rate was checked for a precursor of Mo, Ru or Hf, on a native oxide, or for any precursor on a layer. The SiO₂ slab isn't in its lowest form. The values here count from the slab as it was prepared, unless they say otherwise.", "definitions": "Energies are electronic ones, in eV, with no zero-point term. A binding energy, a top and a reaction energy count from the surface and the molecule apart, and are negative where they lie lower. A reaction's top is its highest saddle, or what stands in for one, and its products may lie higher still. Its barrier is that top above the whole molecule's bound state, as it's given. No barrier was searched between that state and the gas or a path's start, so the desorption barrier is taken as the binding's size. A reaction's values are those of the site where its path was followed, and its product may lie lower at another. A table of the fastest reaction's rates takes each method's own fastest at each temperature. A star marks what is bound to the surface, and ·H a molecule or ligand that has taken up a hydrogen.", "rates": {"about": "Rates are by transition-state theory, from each named method's energies on r²SCAN+rVV10's structures, with a value for each temperature. The spread is the range of the methods' logarithms. rev-vdW-DF2 and optB88-vdW are close kin, so their agreement shows little. Gases are ideal, with their translation, rigid rotation, symmetry number and spin. Calculated vibrations are r²SCAN+rVV10's harmonic ones, of the whole molecule and of the surface's light atoms that it engages. A small imaginary one counts as real, and any under 50 cm⁻¹ is raised to that. Every site is taken to cover 0.2 nm², to match the calculated one, to ignore its neighbours and to trap each molecule that strikes it while it's empty. Desorption follows from that by detailed balance. “At once” marks a constant over kT/h, about 10¹³ s⁻¹, where this theory fails and no spread is given. A reaction's rate is how fast an unreacted site is converted for good, if that were its only reaction. A product can fall back until its by-product leaves, or until a further step uses it up, which is assumed to take a second. Only the time that a site spends unreacted is counted, so a rate can exceed that step's. The rate includes the wait for a molecule, so it can't exceed the collisions, and methods that all reach that limit may still differ on the barrier. Tunnelling, other conformers and a weakly bound molecule's free gliding are left out, so the spread isn't the whole error. These are single steps on an ideal face, and not rates of growth.", "celsius": [400, 500, 600], "pressures_Pa": {"precursor": 10}}, "surfaces": {"bare Ge": {"is": "bare Ge(100), with buckled dimers (p(2×2))", "note": "The p(2×2) buckling stands in for the real face's closely related c(4×2).", "slab's_band_edges_from_the_vacuum_eV": {"r²SCAN+rVV10": {"highest_filled": -5.0, "lowest_empty": -4.58}, "HSE06-D3(BJ)": {"highest_filled": -5.1, "lowest_empty": -4.34}}}, "SiO₂": {"is": "amorphous SiO₂ with 4.1 OH per nm²", "note": "This is one patch of 1.5 nm² of one glass, whose sites differ from each other and from other patches'. It has strained small rings, and hollows about 5 Å deep.", "slab's_band_edges_from_the_vacuum_eV": {"r²SCAN+rVV10": {"highest_filled": -8.15, "lowest_empty": -1.93}, "HSE06-D3(BJ)": {"highest_filled": -9.09, "lowest_empty": -1.75}}}}, "precursor_on_the_clean_surfaces": {"bare Ge": {"cell": "1.28 nm², 72 atoms before the gas, 2×2 k-points and 510 eV", "doubts": ["Scissions were searched for within a row of dimers. One across the trough between two rows is given only if a pose fell that way, and its top might be lower, as one molecule's was by 0.25 eV."], "whole_molecule": {"held_by": "1 bond between its P and the face's Ge", "shortest_distances_Å": {"its P to the face's Ge": 2.38}, "binding_energy_eV": {"r²SCAN+rVV10": -0.95, "rev-vdW-DF2": -0.72, "optB88-vdW": -0.78, "HSE06-D3(BJ)": -1.09, "spread": "0.37 eV (39%)"}, "vibrations": "calculated", "desorption": {"log10_prefactor_per_second_at_500_C": 16.3, "log10_rate_constant_per_second": {"r²SCAN+rVV10": [10.4, 11.2, 11.7], "rev-vdW-DF2": [12.1, 12.7, 13.1], "optB88-vdW": [11.6, 12.3, 12.7], "HSE06-D3(BJ)": [9.3, 10.2, 10.9], "spread": [2.8, 2.5, 2.2]}}}, "fastest_reaction_by_r²SCAN+rVV10_at_500_C": {"equation": "PCl₃ → PCl₂* + Cl* (one of its paths)", "doubts": ["Some of these results are doubtful; see the notes after them."], "sort": "scission of its P–Cl bond", "lengths_at_its_top_Å": {"P–Cl, parting": 2.17, "P–Ge, forming": 2.9, "Cl–Ge, forming": 3.06}, "barrier_eV": {"r²SCAN+rVV10": 0.38, "rev-vdW-DF2": 0.18, "optB88-vdW": 0.16, "HSE06-D3(BJ)": 0.42, "spread": "0.26 eV (68%)"}, "top_eV": {"r²SCAN+rVV10": -0.57, "rev-vdW-DF2": -0.53, "optB88-vdW": -0.63, "HSE06-D3(BJ)": -0.67, "spread": "0.14 eV (25%)"}, "reaction_energy_eV": {"r²SCAN+rVV10": -2.23, "rev-vdW-DF2": -1.91, "optB88-vdW": -2.06, "HSE06-D3(BJ)": -2.37, "spread": "0.46 eV (21%)"}, "vibrations": "calculated", "log10_prefactor_per_second_at_500_C": 13.0, "notes_on_the_results": {"doubts": ["By r²SCAN+rVV10 at 500 °C its product mostly falls back, so its rate rests on the assumed further step, and would be higher if that is quicker."]}}, "other_reactions": [{"equation": "PCl₃ → PCl₂* + Cl* (one of its paths)", "r²SCAN+rVV10": {"reaction_energy_eV": -2.4}, "notes_on_the_results": {"doubts": ["No path was found."]}}]}, "SiO₂": {"cell": "1.45 nm², 101 atoms before the gas, 1×1 k-points and 540 eV", "whole_molecule": {"held_by": "no bond or hydrogen bond, going by distances", "shortest_distances_Å": {"its Cl to the face's H": 2.61}, "bader_charge_of_the_bound_molecule_e": 0.02, "binding_energy_eV": {"r²SCAN+rVV10": -0.63, "rev-vdW-DF2": -0.58, "optB88-vdW": -0.82, "HSE06-D3(BJ)": -0.75, "ωB97M-V": -0.67, "spread": "0.24 eV (38%)"}, "vibrations": "calculated", "desorption": {"log10_prefactor_per_second_at_500_C": 15.5, "log10_rate_constant_per_second": {"r²SCAN+rVV10": [12.0, 12.5, 12.8], "rev-vdW-DF2": [12.4, 12.8, 13.1], "optB88-vdW": [10.6, 11.2, 11.7], "HSE06-D3(BJ)": [11.1, 11.7, 12.1], "ωB97M-V": [11.7, 12.2, 12.6], "spread": [1.8, 1.6, 1.4]}}}, "fastest_reaction_by_r²SCAN+rVV10_at_500_C": {"equation": "O–H* + PCl₃ → O–PCl₂* + HCl", "sort": "exchange of its Cl with the face's O–H", "lengths_at_its_top_Å": {"O–H, parting": 0.97, "P–Cl, parting": 2.37, "H–Cl, forming": 2.66, "P–O, forming": 2.47}, "barrier_eV": {"r²SCAN+rVV10": 1.42, "rev-vdW-DF2": 1.31, "optB88-vdW": 1.42, "HSE06-D3(BJ)": 1.64, "ωB97M-V": 1.61, "spread": "0.33 eV (23%)"}, "top_eV": {"r²SCAN+rVV10": 0.79, "rev-vdW-DF2": 0.73, "optB88-vdW": 0.6, "HSE06-D3(BJ)": 0.89, "ωB97M-V": 0.94, "spread": "0.34 eV (43%)"}, "reaction_energy_with_the_by_product_in_the_gas_eV": {"r²SCAN+rVV10": -0.09, "rev-vdW-DF2": -0.04, "optB88-vdW": -0.13, "HSE06-D3(BJ)": -0.13, "ωB97M-V": -0.2, "spread": "0.16 eV"}, "desorption_barrier_of_the_by_product_eV": {"r²SCAN+rVV10": 0.39, "rev-vdW-DF2": 0.32, "optB88-vdW": 0.38, "HSE06-D3(BJ)": 0.36, "ωB97M-V": 0.32, "spread": "0.07 eV (18%)"}, "vibrations": "calculated", "log10_prefactor_per_second_at_500_C": 12.3}}}, "comparison": {"about": "These are calculated steps on ideal slabs, and no forecast of whether or where a film grows, even where the methods agree. A rule that we built on such steps called 22 of 50 published cases of selective deposition rightly (44%), where always saying “no selectivity” gets 25. What follows comes from the same states as the rates above. The precursor's uptake is how often an empty site gains it for at least a second. Where the bound molecule stays that long, every collision is assumed to count, less any that a calculated saddle before that state turns back. Otherwise it's the collisions times the chance of its likeliest reaction that leaves its central atom there. It has a range where a product can fall back or carry that atom off, or where the whole molecule, if it ignored its neighbours, would fill most sites but leaves within a second, as the further step that uses that state up takes a second or no time. Where r²SCAN+rVV10 has a by-product leave within that second, its calculated exit is the further step, and gives no range.", "log10_of_the_precursor's_uptake_on_bare Ge_over_that_on_SiO₂": {"r²SCAN+rVV10": [9.7, "7.2 to 8.7", "4.9 to 7.7"], "rev-vdW-DF2": ["7.3 to 9.2", "4.8 to 8.1", "2.8 to 7.2"], "optB88-vdW": ["7.3 to 8.6", "4.8 to 7.7", "2.8 to 6.8"], "HSE06-D3(BJ)": [10.9, "8.7 to 9.7", "6.3 to 8.7"], "spread": [3.9, 3.5]}, "at_500_C": "By r²SCAN+rVV10, on bare Ge the precursor is taken up by reacting (PCl₃ → PCl₂* + Cl* (one of its paths)), at about 10^2 s⁻¹, or at about 10^3 s⁻¹ if that product, which can fall back, is used up at once. On bare Ge that reaction may have an easier way than the one that is given, so the rate may be too low. On bare Ge a reaction whose path wasn't found could be faster. On SiO₂ the precursor is taken up by reacting (O–H* + PCl₃ → O–PCl₂* + HCl), at about 10^-5 s⁻¹. Its calculated uptake is at least tenfold faster on bare Ge by all 4 methods."}, "run_times": {"about": "Measured hours of all the calculations that this pair draws on, most of which other records share. A card is a GPU.", "programs": ["dft", "dft", "PET-MAD-S 1.6.0", "simple-dftd3 1.7"], "r²SCAN+rVV10": {"core_hours": 122.76}, "rev-vdW-DF2": {"core_hours": 7.32}, "optB88-vdW": {"core_hours": 7.19}, "HSE06-D3(BJ)": {"core_hours": 35.35}, "ωB97M-V": {"core_hours": 23.7, "card_hours": 0.01}, "searches, and other runs": {"core_hours": 39.17, "card_hours": 0.08}}}